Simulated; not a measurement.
{"formula": "CuIr2O6", "space_group": "P4_2/mnm", "property": "magnetic ground state among collinear orders", "method": {"name": "r²SCAN+U (U = 3 eV on Cu)", "program": "dft", "known_error": "It can choose the wrong order, or give one to a crystal that really has none, and on three antiferromagnets of divalent Cu in our tests, r²SCAN with a U made the strongest coupling 1.3 to 1.9 times the measured one. Its competing phases and elements may have used one too. Put on one zero, their energies agreed within 0.13 meV per atom in nine of ten, but about one magnetic run in fifty ended in another state."}, "notes": ["The moments are spins alone, and a site's is that within a sphere whose radius is about 0.4 of its atom's shortest bond.", "A label such as O1 counts that element's sites, in the structure's order.", "The values with spin–orbit coupling rest on a further run, with no atom moved and the spins started along c. All the others leave it out."], "caution": "Some of these results are doubtful; see the notes after them.", "structure": {"cell": {"a": 4.461, "c": 9.385}, "sites": [["Cu", "2a", 0, 0, 0], ["Ir", "4e", 0, 0, 0.3324], ["O", "4f", 0.3088, 0.3088, 0], ["O", "8j", 0.3025, 0.3025, 0.3292]], "relaxed_in": "r²SCAN+U (U = 3 eV on Cu)", "starting_structure": "a guess, made by putting other elements into another crystal's structure, and relaxing or resizing it with learned potentials"}, "values": {"magnetic_order": "antiferromagnetic", "kind_of_order_is_decided_in_this_method": true, "net_moment_μB_per_formula_unit": 0.0, "site_moments_μB": {"Cu": [0.73, -0.73], "Ir": [0.03, -0.03], "O1": [0.09, -0.09], "O2": [0.08, -0.08]}, "with_spin_orbit": {"sizes_of_spin_moments_μB": {"Cu": 0.74}}, "without_it_on_the_same_k_points": {"sizes_of_spin_moments_μB": {"Cu": 0.74}}, "list_of_orders": [{"order": "the ground state's order (spins opposed in all of the Cu–Cu pairs at 4.46 Å)", "energy_meV_per_magnetic_atom": -21}, {"order": "spins opposed in all of the Cu–Ir pairs at 3.12 Å, all of the Ir–Ir pairs at 3.51 Å and none of the Cu–Cu pairs at 4.46 Å (0.3 μB on Ir)", "energy_meV_per_magnetic_atom": -5.9}, {"order": "parallel spins", "energy_meV_per_magnetic_atom": 0}]}, "ground_state": {"method": "r²SCAN+U", "program": "dft", "energy_above_hull_meV_per_atom": 0}, "notes_on_the_results": {"notes": ["By their coarse meshes of k-points, the list's energies can be several meV off.", "Spins are opposed in all of the Cu–Cu pairs at 4.46 Å and in half at 5.65 Å. The spins form (111) layers 1.5 Å apart, two up and two down.", "This is the lowest state found from 22 collinear starts. The list's distances and energies, per Cu, are from rougher runs with fewer k-points, on the structure relaxed from parallel spins. With the two compared states relaxed and with the full k-points, this state lies 22 meV per Cu below parallel spins. The list leaves out further states, from +32 up.", "The electrons with a U may settle in several states, and this is the lowest that a search found in this cell.", "The crystal comes out as a metal with its U, which suits insulators: a U favours moments, and an order of charges or orbitals that would open a gap can be missed."]}}